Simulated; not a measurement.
{"formula": "BaCaMnS3", "space_group": "Pnma", "property": "refractive index and optical absorption", "method": {"name": "r²SCAN by independent particles, moved to HSE06's gap, without excitons, local fields, phonons or spin–orbit coupling", "program": "dft", "known_error": "We have no test on magnets, and in our tests on 54 other crystals with direct gaps over 1.2 eV, it missed the refractive index measured below the gap by 3% on average."}, "notes": ["In a magnet one shift for all transitions is crude, and those within an ion's own shell, which colour many such crystals, are missing. Its magnetic order, with its orbitals, has less symmetry than the given structure, and so adds to any difference between polarisations. Domains, or warmth, would average that part out.", "The onsets share the error of HSE06's gap. In our tests on eight chalcogenides of divalent manganese, HSE06 missed the measured gap by 0.3 eV on average, and was about 1 eV too narrow in the one oxide.", "The remaining notes are on the crystal's structure and ground state.", "r²SCAN can choose the wrong magnetic order, or give one to a crystal that really has none."], "caution": "Some of these results are doubtful; see the notes after them.", "values": {"refractive_index_at_long_wavelengths": 2.26, "electronic_permittivity": 5.09, "refractive_index_at_589_nm": 2.37, "refractive_index_at_589_nm_by_polarisation": {"along a": 2.37, "along b": 2.38, "along c": 2.36}, "birefringence_at_long_wavelengths": 0.01, "birefringence_at_589_nm": 0.02, "abbe_number": null, "onset_of_direct_absorption_at_1_per_μm_eV": 3.19, "onset_above_band_gap_eV": 0.51, "onset_of_direct_absorption_at_10_per_μm_eV": 3.57, "direct_absorption_at_589_nm_per_μm": 0, "efficiency_of_an_ideal_solar_cell_0.5_μm_thick_by_direct_absorption_percent": 2.9}, "structure": {"cell": {"a": 8.547, "b": 4.029, "c": 17.048}, "sites": [["Ba", "4c", 0.2361, 0.25, 0.0406], ["Ca", "4c", 0.0755, 0.25, 0.7782], ["Mn", "4c", 0.1291, 0.25, 0.3619], ["S", "4c", 0.0061, 0.25, 0.6052], ["S", "4c", 0.1852, 0.25, 0.227], ["S", "4c", 0.3835, 0.25, 0.4141]], "relaxed_in": "r²SCAN", "starting_structure": "a calculated one from the Open Quantum Materials Database"}, "ground_state": {"method": "r²SCAN", "program": "dft", "energy_above_hull_meV_per_atom": 69, "magnetic_order": "antiferromagnetic"}, "notes_on_the_results": {"notes": ["Every transition is moved up by 0.85 eV, which makes the least direct gap 2.68 eV, as in HSE06. That is also its band gap.", "The transition across r²SCAN's least direct gap is forbidden or nearly so: its Kane energy 2|p|²/m is under 0.01 eV. The first transition at that point whose mean Kane energy is 1 eV or more lies 1.42 eV higher.", "Direct absorption that is under 1 per μm, but can still matter in a thick piece, begins at the least direct gap of 2.68 eV.", "Some polarisation reaches 1 per μm at 3.16 eV, and at 3.27 eV all of them do, a spread of 0.11 eV. By axis, it is first reached at 3.26 eV along a, 3.24 eV along b and 3.16 eV along c.", "Up to 10 eV, the mean ε₂, smoothed by 0.1 eV, has a peak of 6.7 at 7.8 eV.", "The mean index rises by 0.1013 from 656 to 486 nm, for an Abbe number of 13.5, which doesn't count, since the crystal absorbs at or near those wavelengths.", "Sunlight (AM1.5G) offers 4.2 mA/cm² above the band gap of 2.68 eV, of which a film 500 nm thick on a mirror, with no reflection at its front, absorbs 1.3. With only the radiative loss of a perfect absorber with that gap, a film's efficiency would be 2.9%.", "The order of its spins splits polarisations that the given structure makes alike, so the spread of the onsets is unsure, and the birefringence may owe something to that order.", "The remaining notes are on the crystal's structure and ground state.", "Without a U, the gap in r²SCAN of a compound with moments on an open d shell can be several times too narrow."]}, "run_times": {"this_property": ["HSE06 single point with band energies (48 atoms, 4 k-points, bands at 6 k-points, spin-polarised): 1.7 min on 32 vCPUs (Intel Xeon).", "r²SCAN single point with independent-particle optics (48 atoms, 48 k-points, 24-point k-mesh for the optics, 545 bands, k·p interpolation between the k-points, spin-polarised): 7.6 min on 16 vCPUs (AMD EPYC).", "r²SCAN single point with independent-particle optics (48 atoms, 48 k-points, 1 k-point for the optics, 202 empty bands, spin-polarised): 3.8 min on 16 vCPUs (AMD EPYC).", "Together these used 4.0 vCPU-hours."]}}